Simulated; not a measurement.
{"material": "amorphous Al₄₇Hf₃₆La₁₇ oxide", "nominal_atomic_percent": {"Al": 17.54, "Hf": 13.43, "La": 6.34, "O": 62.69}, "how_its_cells_were_made": "The learned potential PET-MAD-S 1.6 cooled 6 melts of about 100 atoms (starting temperature 4100 to 4500 K) at 91 to 99 K/ps, with its pressure corrected to DFT's, to 45% of their starting temperature, and then to 300 K in a few ps. VASP, in r²SCAN+rVV10 without spin, then relaxed each glass's atoms and volume at 0 K. Springs kept the hot anions from pairing. So fast a quench leaves more disorder than a real glass has, and the composition may really crystallise or unmix.", "cell": "Number 2 of 6. One cell's values scatter about the glass's.", "atoms_in_the_cell": {"Al": 17, "Hf": 13, "La": 7, "O": 62}, "structure": {"method": "A learned potential's quench, last relaxed in r²SCAN+rVV10 by our DFT code.", "cubic_cell_side_angstrom": 10.791, "positions_angstrom": {"Al": [[2.89, 7.63, 3.38], [7.73, 1.41, 7.1], [2.53, 10.29, 5.12], [3.77, 1.78, 3.34], [6.27, 1.81, 1.55], [2.59, 4.1, 5.05], [6.72, 7.23, 5.22], [3.43, 6.85, 5.83], [5.53, 4.58, 0.62], [6.51, 0.06, 9.69], [7.19, 9.07, 7.43], [0.96, 8.15, 6.06], [8.71, 3.69, 8.65], [4.98, 0.38, 6.23], [6.13, 2.37, 4.9], [2.4, 4.19, 2.06], [9.4, 1.98, 0.53]], "Hf": [[0.44, 8.97, 1.54], [0.78, 1.22, 2.86], [5.41, 2.63, 8.83], [3.68, 9.48, 8.19], [7.93, 6.76, 1.91], [0.21, 6.1, 3.85], [6.56, 7.46, 9.95], [0.18, 2.33, 6.68], [9.43, 6.37, 6.58], [6.16, 5.27, 7.12], [5.35, 4.94, 3.48], [2.48, 4.09, 8.05], [8.29, 10.15, 1.55]], "La": [[10.58, 9.85, 8.88], [3.01, 1.04, 0.0], [5.25, 9.54, 2.63], [9.26, 10.16, 4.98], [10.62, 5.53, 10.26], [3.06, 6.86, 10.72], [8.84, 3.22, 3.55]], "O": [[1.84, 7.1, 4.92], [7.06, 7.14, 8.02], [7.23, 1.45, 8.91], [3.9, 6.25, 4.01], [1.6, 4.56, 3.64], [9.44, 5.58, 2.68], [1.95, 5.7, 9.04], [2.06, 2.92, 6.21], [3.72, 8.01, 1.84], [4.65, 8.33, 9.52], [8.08, 1.73, 1.7], [4.63, 4.16, 7.73], [3.9, 3.4, 4.08], [6.52, 6.94, 3.53], [5.58, 9.73, 7.05], [3.32, 0.07, 6.6], [9.31, 8.33, 1.77], [10.5, 2.54, 1.82], [6.68, 5.08, 1.86], [6.99, 4.03, 8.5], [2.42, 2.42, 2.05], [10.12, 10.53, 2.69], [8.17, 6.42, 10.75], [0.21, 0.54, 7.28], [6.82, 8.38, 1.08], [6.04, 4.15, 5.3], [9.41, 5.26, 8.22], [9.28, 3.34, 10.25], [7.76, 1.7, 5.2], [9.0, 2.64, 7.28], [0.67, 3.31, 8.38], [9.61, 0.25, 0.04], [7.69, 5.85, 5.79], [5.85, 1.81, 6.83], [4.83, 0.49, 9.24], [7.46, 10.09, 3.3], [5.03, 0.95, 4.57], [6.55, 0.15, 0.65], [1.6, 10.61, 1.5], [7.72, 8.47, 5.83], [2.7, 8.14, 6.98], [0.91, 9.7, 5.26], [2.2, 10.13, 9.3], [2.86, 5.27, 6.33], [4.64, 1.05, 1.96], [3.41, 2.84, 9.42], [1.54, 5.18, 0.95], [5.79, 2.91, 0.15], [10.6, 7.91, 7.42], [10.54, 1.85, 4.57], [0.6, 8.08, 10.6], [10.15, 7.56, 4.95], [5.21, 6.87, 6.14], [10.36, 4.98, 5.46], [1.24, 7.53, 2.6], [5.31, 5.85, 10.25], [3.53, 9.04, 4.32], [8.29, 10.52, 7.15], [2.43, 0.85, 4.03], [7.3, 9.34, 9.25], [4.12, 4.67, 1.72], [6.27, 2.85, 3.12]]}}, "density": {"method": "The volume that VASP's r²SCAN+rVV10 gave after the learned potential's quench.", "known_error": "It was 4% from the measured density (root mean square) in 45 oxide glasses and dense films.", "g_per_cm3": 6.27}, "thermal_conductivity": {"method": "Calculated by the harmonic theory of Allen and Feldman, in r²SCAN+rVV10 without spin, by our plane-wave PAW DFT code. That relaxed the cell's atoms again at its volume, to 0.003 eV/Å, and found its force constants by perturbation theory, at 500 eV and Γ. They were interpolated to 4×4×4 wavevectors, with the long-ranged forces of the Born charges. A mode's diffusivity sums its couplings to the others by the heat flux, and we gave that sum's delta function a Gaussian's standard deviation of 1.2 meV, which is four spacings of the lower half of the modes. The modes have Bose–Einstein statistics, and the structure is frozen at every temperature. Anharmonicity, the long free paths of sound waves, any electrons' heat and a film's interfaces are left out.", "known_error": "It usually reads low, and it failed its check on films. For about 55 bulk oxide glasses at room temperature, it gave a median 0.8 of the measured value, and 0.65 to 1.1 for eight in ten. About a quarter of those were measured as diffusivities, which we multiplied by our own heat capacities. For 19 oxide and nitride films the median was 0.8 too, but that range was 0.5 to 1.6, and it predicted the changes between one laboratory's films no better than assuming none. In–Zn and In–Ga–Zn oxides read 0.45 to 0.75, and no oxide of Hf or Zr could be checked. Other temperatures are nearly unchecked, and the cold values can be much lower still, as Si₃N₄'s was at 100 K.", "cautions": ["Some of these results are doubtful; see the notes after them."], "at_300_k_w_per_m_k": 0.807, "along_x_y_and_z_at_300_k_w_per_m_k": [0.783, 0.791, 0.846], "by_temperature_w_per_m_k": {"100 K": 0.372, "150 K": 0.527, "200 K": 0.648, "250 K": 0.739, "300 K": 0.807, "400 K": 0.894, "500 K": 0.944, "600 K": 0.975}, "notes_on_the_results": {"cautions": ["In this cell, some interpolated modes away from Γ are imaginary, and are left out."]}}, "dielectric_response": {"method": "Perturbation theory in r²SCAN+rVV10 by our DFT code, on a shifted 2×2×2 mesh, with the ions' part from the harmonic modes at Γ. One soft mode can dominate that part in a cell.", "known_error": "These weren't themselves checked against measurements. In 356 oxide cells both constants were a median 2% above those of a method in VASP, whose static constant erred by about 25% against measured oxides. That one was 1.6 to 1.8 times too high for five of nine films with much La or Zr, and only 0.4 to 0.6 of the four highest measured constants, those of Nb₂O₅, SrTa₂O₆, LaLuO₃ and a bismuth borate.", "electronic_dielectric_constant": 3.63, "static_dielectric_constant": 17.0, "mean_born_charges_e": {"Al": 2.85, "Hf": 4.63, "La": 4.18, "O": -2.22}}, "run_times": ["r²SCAN+rVV10 relaxation, perturbation theory with a field and Allen–Feldman sums in our DFT code (99 atoms): 555 s on 16 vCPUs (AMD EPYC)."]}